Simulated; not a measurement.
{"material": "amorphous La₈₂Hf₁₈ oxide", "nominal_atomic_percent": {"Hf": 6.95, "La": 31.66, "O": 61.39}, "how_its_cells_were_made": "The learned potential PET-MAD-S 1.6 cooled 6 melts of about 101 atoms (starting temperature 3500 to 4000 K) at 81 to 260 K/ps, with its pressure corrected to DFT's, to 45% of their starting temperature, and then to 300 K in a few ps. VASP, in r²SCAN+rVV10 without spin, then relaxed each glass's atoms and volume at 0 K. Springs kept the hot anions from pairing. So fast a quench leaves more disorder than a real glass has, and the composition may really crystallise or unmix.", "cell": "Number 6 of 6. One cell's values scatter about the glass's.", "atoms_in_the_cell": {"Hf": 7, "La": 32, "O": 62}, "structure": {"method": "A learned potential's quench, last relaxed in r²SCAN+rVV10 by our DFT code.", "cubic_cell_side_angstrom": 11.805, "positions_angstrom": {"Hf": [[8.67, 6.73, 4.19], [0.21, 5.77, 4.43], [5.01, 0.86, 5.67], [11.32, 6.55, 0.96], [4.24, 9.39, 8.08], [5.98, 6.04, 2.14], [10.55, 4.59, 7.86]], "La": [[1.85, 2.68, 7.44], [11.14, 11.69, 0.91], [1.85, 3.88, 1.94], [2.1, 0.75, 10.67], [7.23, 0.62, 3.04], [8.59, 3.88, 1.95], [11.03, 11.72, 8.25], [4.73, 10.17, 0.26], [1.94, 5.63, 9.91], [2.58, 0.04, 2.36], [7.56, 3.63, 5.4], [5.28, 7.08, 10.54], [1.88, 11.19, 6.17], [8.37, 5.62, 10.39], [11.16, 3.13, 11.09], [4.29, 4.2, 4.51], [4.99, 4.03, 8.37], [6.7, 7.15, 6.98], [5.13, 3.16, 0.1], [2.56, 7.0, 6.74], [10.59, 1.11, 4.68], [5.14, 9.32, 4.09], [8.27, 1.96, 8.08], [2.95, 7.46, 1.81], [11.52, 9.32, 3.74], [8.54, 10.14, 5.56], [1.49, 9.05, 10.02], [10.89, 8.01, 7.29], [5.17, 0.56, 9.19], [8.14, 8.93, 1.38], [8.27, 9.61, 9.62], [8.04, 0.9, 11.4]], "O": [[3.63, 7.55, 8.87], [7.23, 8.19, 4.64], [9.64, 3.29, 6.69], [8.31, 5.8, 5.87], [6.05, 8.84, 8.82], [1.68, 4.42, 4.3], [0.91, 4.72, 0.11], [8.75, 2.39, 3.79], [9.82, 1.99, 0.9], [6.86, 4.79, 3.54], [5.76, 2.16, 4.29], [0.58, 7.37, 11.4], [0.33, 3.91, 8.94], [9.43, 3.59, 9.47], [5.52, 7.74, 1.14], [2.88, 4.86, 7.72], [9.39, 11.01, 3.49], [6.54, 5.74, 8.92], [1.04, 7.55, 4.85], [4.64, 8.37, 6.3], [3.65, 11.56, 4.5], [0.44, 1.34, 6.18], [0.5, 11.54, 3.27], [3.67, 10.52, 9.82], [6.65, 5.0, 0.48], [3.57, 2.3, 5.96], [4.16, 4.48, 1.97], [11.02, 9.62, 9.06], [10.2, 5.38, 3.54], [9.15, 10.69, 0.18], [4.46, 11.28, 7.19], [11.38, 10.26, 5.96], [1.24, 1.87, 1.08], [4.03, 0.72, 0.44], [1.56, 0.33, 8.38], [3.35, 9.59, 2.43], [6.46, 11.05, 10.75], [2.25, 9.34, 7.45], [8.57, 8.78, 7.43], [7.88, 7.85, 11.08], [4.52, 6.73, 3.48], [0.86, 6.21, 2.4], [1.43, 10.77, 0.27], [8.79, 0.15, 9.25], [4.16, 4.98, 10.53], [0.94, 7.15, 8.48], [3.3, 8.16, 11.51], [9.98, 8.03, 4.85], [9.25, 0.44, 6.45], [6.11, 1.87, 7.17], [9.76, 6.24, 8.59], [6.94, 2.19, 1.27], [6.44, 11.26, 4.99], [3.55, 2.26, 9.39], [11.5, 0.88, 10.53], [11.59, 5.52, 6.38], [6.54, 2.36, 10.04], [10.51, 8.18, 1.81], [6.35, 10.41, 2.13], [9.97, 5.15, 0.35], [7.91, 6.75, 2.28], [5.54, 4.94, 6.23]]}}, "density": {"method": "The volume that VASP's r²SCAN+rVV10 gave after the learned potential's quench.", "known_error": "It was 4% from the measured density (root mean square) in 45 oxide glasses and dense films.", "g_per_cm3": 6.75}, "thermal_conductivity": {"method": "Calculated by the harmonic theory of Allen and Feldman, in r²SCAN+rVV10 without spin, by our plane-wave PAW DFT code. That relaxed the cell's atoms again at its volume, to 0.003 eV/Å, and found its force constants by perturbation theory, at 500 eV and Γ. They were interpolated to 4×4×4 wavevectors, with the long-ranged forces of the Born charges. A mode's diffusivity sums its couplings to the others by the heat flux, and we gave that sum's delta function a Gaussian's standard deviation of 0.8 meV, which is four spacings of the lower half of the modes. The modes have Bose–Einstein statistics, and the structure is frozen at every temperature. Anharmonicity, the long free paths of sound waves, any electrons' heat and a film's interfaces are left out.", "known_error": "It usually reads low, and it failed its check on films. For about 55 bulk oxide glasses at room temperature, it gave a median 0.8 of the measured value, and 0.65 to 1.1 for eight in ten. About a quarter of those were measured as diffusivities, which we multiplied by our own heat capacities. For 19 oxide and nitride films the median was 0.8 too, but that range was 0.5 to 1.6, and it predicted the changes between one laboratory's films no better than assuming none. In–Zn and In–Ga–Zn oxides read 0.45 to 0.75, and no oxide of Hf or Zr could be checked. Other temperatures are nearly unchecked, and the cold values can be much lower still, as Si₃N₄'s was at 100 K.", "cautions": ["Some of these results are doubtful; see the notes after them."], "at_300_k_w_per_m_k": 0.739, "along_x_y_and_z_at_300_k_w_per_m_k": [0.744, 0.704, 0.769], "by_temperature_w_per_m_k": {"100 K": 0.434, "150 K": 0.565, "200 K": 0.649, "250 K": 0.704, "300 K": 0.739, "400 K": 0.781, "500 K": 0.802, "600 K": 0.815}, "notes_on_the_results": {"cautions": ["In this cell, the Bragg reflections are near or over our limit for a glass, so there may be some crystalline order."]}}, "dielectric_response": {"method": "Perturbation theory in r²SCAN+rVV10 by our DFT code, on a shifted 2×2×2 mesh, with the ions' part from the harmonic modes at Γ. One soft mode can dominate that part in a cell.", "known_error": "These weren't themselves checked against measurements. In 356 oxide cells both constants were a median 2% above those of a method in VASP, whose static constant erred by about 25% against measured oxides. That one was 1.6 to 1.8 times too high for five of nine films with much La or Zr, and only 0.4 to 0.6 of the four highest measured constants, those of Nb₂O₅, SrTa₂O₆, LaLuO₃ and a bismuth borate.", "electronic_dielectric_constant": 4.3, "static_dielectric_constant": 25.6, "mean_born_charges_e": {"Hf": 4.69, "La": 4.08, "O": -2.64}}, "notes_on_the_results": {"remarks": ["2 of the 6 melts showed Bragg peaks at first, and ended amorphous only when cooled again, faster."]}, "run_times": ["r²SCAN+rVV10 relaxation, perturbation theory with a field and Allen–Feldman sums in our DFT code (101 atoms): 882 s on 16 vCPUs (AMD EPYC)."]}